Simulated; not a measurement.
{"formula": "AcAgHg2F8", "space_group": "I-4m2", "property": "Bader charges", "method": {"name": "r²SCAN, with Bader's analysis of the density", "program": "our DFT code", "known_error": "In our tests on over 100 crystals, our DFT code's and VASP's mean charges of an element differed by 0.01 e in the median, and by about 0.3 e at most, in perchlorates, where our DFT code's match a calculation with all the electrons."}, "notes": ["A Bader charge is not an oxidation state: in a salt it's usually smaller, and in an alloy it also counts how the atoms share the space.", "Our own script averages the atoms' charges, and gives any maximum of the density on a bond between two like atoms of a non-metal or metalloid to those atoms.", "The values leave out spin–orbit coupling.", "The remaining notes are on the crystal's structure and ground state.", "r²SCAN puts Cu's and Ag's filled d levels too high, so such a compound's gap is typically 1 to 2 eV too narrow, and can close.", "With spin–orbit coupling a gap in r²SCAN is usually too narrow, so it needn't be nearer the real one than the gap without."], "values": {"mean_charges_e": {"Ag": 0.81, "Hg": 1.37, "Ac": 2.49, "F": -0.76}, "mean_basin_volumes_Å3": {"Ag": 19.1, "Hg": 17.6, "Ac": 21.1, "F": 13.7}}, "structure": {"cell": {"a": 5.744, "c": 11.277}, "sites": [["Ag", "2a", 0, 0, 0], ["Hg", "2b", 0, 0, 0.5], ["Hg", "2c", 0, 0.5, 0.25], ["Ac", "2d", 0, 0.5, 0.75], ["F", "16j", 0.2352, 0.2463, 0.3733]], "relaxed_in": "r²SCAN", "starting_structure": "a calculated one from the Alexandria database"}, "ground_state": {"method": "r²SCAN", "program": "our DFT code", "energy_above_hull_meV_per_atom": 56, "magnetic_order": "none"}, "run_times": {"this_property": ["Our DFT code, r²SCAN single point with Bader charges (12 atoms, 200 k-points): 30 s on 4 vCPUs (Intel Xeon)."]}}